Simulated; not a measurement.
{"formula": "HfCu2Ga3", "space_group": "Cmmm", "property": "plasma frequency and Fermi velocity", "method": {"name": "r²SCAN", "program": "The DFT code and BoltzTraP2 26.3.1", "known_error": "In our tests on 28 metals, its plasma frequencies missed the measured ones by 13% in the median and were mostly too high, most of all in the magnets Fe and FeSn, at 1.7 and 2.6 times the measured."}, "notes": ["BoltzTraP2 interpolated the bands from 375 irreducible k-points. The sums over the Fermi surface are at 300 K, without spin–orbit coupling. The plasma frequency is Drude's, unscreened. All electrons are taken to have one mean free path λ, which isn't calculated. Correlations that make electrons heavier are left out."], "values": {"plasma_frequency_eV": 5.75, "rms_fermi_velocity_1e5_m_per_s": 7.91, "resistivity_times_mean_free_path_1e-16_ohm_m2": 12.6, "lowest_plasma_frequency_eV": 4.05, "highest_plasma_frequency_eV": 7.16, "resistivity_times_mean_free_path_along_best_axis_1e-16_ohm_m2": 7.87, "resistivity_times_mean_free_path_along_worst_axis_1e-16_ohm_m2": 22.7}, "structure": {"cell": {"a": 3.883, "b": 11.837, "c": 3.904}, "sites": [["Hf", "2a", 0, 0, 0], ["Cu", "4i", 0, 0.3167, 0], ["Ga", "2c", 0.5, 0, 0.5], ["Ga", "4j", 0, 0.1721, 0.5]], "relaxed_in": "r²SCAN", "starting_structure": "a calculated one from the Alexandria database"}, "ground_state": {"method": "r²SCAN", "program": "dft", "energy_above_hull_meV_per_atom": 85, "magnetic_order": "none"}, "notes_on_the_results": {"notes": ["The plasma frequency is 7.16 eV along c, 5.59 along a and 4.05 along b, with a root mean square of 5.75. On their own k-mesh, these sums have 0.30 states per eV and atom at the Fermi level.", "The resistivity times λ is 7.87 × 10⁻¹⁶ Ω m² along c, 15.0 along a and 22.7 along b, with a harmonic mean of 12.6."]}, "run_times": {"this_property": ["r²SCAN single point with band energies, 2 runs (6 atoms, 480 k-points): 21 s (bands at 149 k-points) and 24 s (bands at 320 k-points) on 4 vCPUs (AMD EPYC).", "r²SCAN single point with band energies (6 atoms, 480 k-points, bands at 375 k-points): 8 s on 16 vCPUs (AMD EPYC).", "BoltzTraP2, band interpolation and Boltzmann transport, 2 runs (6 atoms, 3 bands): 14 s (149 irreducible k-points) and 15 s (375 irreducible k-points) on 4 vCPUs (AMD EPYC).", "Together these used 7.1 vCPU-minutes."]}}